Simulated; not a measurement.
{"formula": "La15In4Ga", "space_group": "P4/mmm", "property": "a calculation that gave no result", "of": {"calculation": "small strains"}, "method": {"name": "small strains, for the crystal as relaxed in r²SCAN", "program": "The DFT code for the ground state"}, "caution": "The crystal's structure or ground state is in some doubt; see the notes after the results.", "structure": {"cell": {"a": 5.05, "c": 25.232}, "sites": [["La", "1a", 0, 0, 0], ["La", "2e", 0, 0.5, 0.5], ["La", "2g", 0, 0, 0.1959], ["La", "2g", 0, 0, 0.3989], ["La", "4i", 0, 0.5, 0.0953], ["La", "4i", 0, 0.5, 0.2978], ["In", "2h", 0.5, 0.5, 0.197], ["In", "2h", 0.5, 0.5, 0.3988], ["Ga", "1c", 0.5, 0.5, 0]], "relaxed_in": "r²SCAN", "starting_structure": "a calculated one from the Alexandria database"}, "ground_state": {"method": "r²SCAN", "program": "dft", "energy_above_hull_meV_per_atom": 21, "magnetic_order": "ferromagnetic", "kind_of_order_is_decided_in_this_method": false}, "notes_on_the_results": {"notes": ["A strained cell's electrons did not reach self-consistency.", "The remaining notes are on the crystal's structure and ground state.", "The magnetic order is undecided, since the lowest states are too close to rank with confidence. DFT often gives a metal weak moments that the real one lacks, so this one's may not be real."]}, "run_times": {"this_calculation": ["r²SCAN relaxation in a fixed cell for the elastic constants, 4 runs (20 atoms, 588 k-points, spin-polarised): from 5.5 min (3 steps) to 35 min (5 steps) on 16 vCPUs (Intel Xeon), summing to 65 min.", "r²SCAN relaxation in a fixed cell for the elastic constants, with its SCF unconverged, 6 runs (20 atoms, 588 k-points, spin-polarised): from 33 min to 5.3 h (2 steps) on 16 vCPUs (Intel Xeon), summing to 13 h.", "r²SCAN relaxation in a fixed cell for the elastic constants (20 atoms, 588 k-points, spin-polarised, 6 steps): 2.4 h on 16 vCPUs (Intel Xeon).", "Together these used 263 vCPU-hours."]}}